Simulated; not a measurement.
{"formula": "YZnInTe3", "space_group": "P2_1/m", "property": "Bader charges", "method": {"name": "r²SCAN+rVV10, with Bader's analysis of the density", "program": "our DFT code", "known_error": "In our tests on over 100 crystals, our DFT code's and VASP's mean charges of an element differed by 0.01 e in the median, and by about 0.3 e at most, in perchlorates, where our DFT code's match a calculation with all the electrons."}, "notes": ["Sites are numbered by element in the order of the structure's list, and are given only where an element's atoms differ by 0.05 e or more.", "A Bader charge is not an oxidation state: in a salt it's usually smaller, and in an alloy it also counts how the atoms share the space.", "Our own script averages the atoms' charges, and gives any maximum of the density on a bond between two like atoms of a non-metal or metalloid to those atoms.", "The values leave out spin–orbit coupling.", "The remaining notes are on the crystal's structure and ground state.", "Without spin–orbit coupling, a narrow gap in r²SCAN+rVV10 of a compound of Sb, Te, Hg or Tl can be too wide as well as too narrow."], "caution": "The crystal's structure or ground state is in some doubt; see the notes after the results.", "values": {"mean_charges_e": {"Y": 1.83, "Zn": 0.54, "In": 0.59, "Te": -0.99}, "charges_of_unlike_sites_e": {"Te1": -1.19, "Te2": -0.76, "Te3": -1.01}, "mean_basin_volumes_Å3": {"Y": 16.4, "Zn": 15.8, "In": 29.7, "Te": 42.7}}, "structure": {"cell": {"a": 9.376, "b": 4.321, "c": 9.929, "beta": 105.98}, "sites": [["Y", "2e", 0.1727, 0.25, 0.1444], ["Zn", "2e", 0.5843, 0.25, 0.6032], ["In", "2e", 0.7036, 0.25, 0.2189], ["Te", "2e", 0.0484, 0.25, 0.8252], ["Te", "2e", 0.2871, 0.25, 0.476], ["Te", "2e", 0.6003, 0.25, 0.8731]], "relaxed_in": "r²SCAN+rVV10", "starting_structure": "a calculated one from the Open Quantum Materials Database"}, "ground_state": {"method": "r²SCAN+rVV10", "program": "our DFT code", "energy_above_hull_meV_per_atom": 59, "magnetic_order": "none"}, "notes_on_the_results": {"notes": ["The remaining notes are on the crystal's structure and ground state.", "The crystal's relaxation moved far from the starting structure."]}, "run_times": {"this_property": ["Our DFT code, r²SCAN+rVV10 single point with Bader charges (12 atoms, 100 k-points): 24 s on 16 vCPUs (Intel Xeon)."]}}